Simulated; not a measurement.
{"title": "A matched pair for the selective deposition of HfO₂: HfCp(OMe)₃, with SiMe₂(NMe₂)₂ as the inhibitor, on Ru(0001) and on HfO₂", "precursor": "HfCp(OMe)₃ [(cyclopentadienyl)trimethoxohafnium]", "inhibitor": "SiMe₂(NMe₂)₂ [bis(dimethylamino)dimethylsilane]", "co-reactant": "H₂O [water]", "series": ["Selective deposition: each precursor, after SiMe₂(NMe₂)₂ [bis(dimethylamino)dimethylsilane], on two surfaces. The first is bare Ru(0001), and the second is amorphous HfO₂ with 6.7 OH per nm²", "Selective deposition: HfCp(OMe)₃ [(cyclopentadienyl)trimethoxohafnium], after each inhibitor, on two surfaces. The first is bare Ru(0001), and the second is amorphous HfO₂ with 6.7 OH per nm²"], "method": "Plane-wave PAW DFT, on periodic slabs. Learned potentials quenched any glass and proposed the poses and paths, and r²SCAN+rVV10 refined the lowest, so it gives the structures, bond lengths and charges. The other functionals' energies are single points on those structures, with hybrids only where the slab has a gap. A lower pose or path may exist, and only a few sorts of first reaction were searched. On a layer those were up to three sorts at what is left of the surface, and one attack on the inhibitor.", "known_errors": "Such calculations failed our test of whether they predict a measured selectivity. A kinetic rule, which we fixed beforehand, turned their energies into a call of growth on one surface, on the other, or with no selectivity. It was right for 22 of 50 published cases (44%), where always saying “no selectivity” is right for 25. Of the 25 selective cases it got 6 and had 3 backwards, and it called 9 of the other 25 selective. Where all the functionals agreed it was right for 19 of 38. On 24 further cases it got 11, as does that same guess. This tests the slabs, the energies and that rule together, and says nothing of any one energy's accuracy. The simpler comparisons of rates that are given here weren't tested themselves, and neither they nor the methods' agreement should be read as a forecast of whether or where a film grows. Each surface is one small, ideal patch, which is taken to stay as it is. A rate is that of the most reactive site that was found, however scarce, so a face with few such sites can seem as reactive as one with many. Steps, grain boundaries, dirt, later reactions, the precursor's decomposition in the gas and the growth of nuclei are left out, so a ratio of first steps' rates isn't a film's selectivity. This method's transition states missed our check against measurements: r²SCAN+rVV10 put 18 of 19, mostly of small molecules on silicon and metals, lower against the gas than experiments do, and was off by 0.38 eV on average (76% of their mean size, or 3.7 decades in a rate at 250 °C), and rev-vdW-DF2 by 0.30 eV (59%). A second check judged r²SCAN+rVV10's mean errors by pass marks that we fixed beforehand. Its measurements are mostly of small molecules, and its desorptions mostly of weakly bound ones, near 200 K. The 55 free-energy barriers to desorption from metals were 22% off, mostly too high, which passes, but is no better than guessing one value for all (rev-vdW-DF2 was 30% off, mostly too low, and misses). Without Au and Ag r²SCAN+rVV10's error is 32%, which would miss. The 31 on bare oxides and graphite were 18% off, which passes (rev-vdW-DF2 was 29% off, and misses). The 20 prefactors of desorption were 1.5 decades off, mostly too high, which only just passes, but is no better than guessing one value for all. The 16 free-energy barriers to a first reaction on metals were 26% off, mostly too low, which misses (rev-vdW-DF2 was 26% off, mostly too low, and misses). The 14 free-energy barriers to a layer's decomposition on metals were 51% off, mostly too high, which misses, and is no better than guessing one value for all (rev-vdW-DF2 was 50% off, and misses). The worst was four times too high, in a perfect layer that left its fragments no free site, and 3 more layers gave no value. The 10 chances that a precursor reacts at a collision were 4.2 decades off, too high in 8, which misses, and is no better than guessing one value for all (rev-vdW-DF2 was 4.0 decades off, too high in 8, and misses). About half of those references are our estimates from the dose that saturates a face, whereas the calculation is for its best site. The 12 chances that H₂ or CH₄ reacts at a collision with a metal were 1.6 decades off, too high in 12, which passes (rev-vdW-DF2 was 1.0 decades off, too high in 10, and passes). The 43 full layers' densities were 27% off, which misses. On metals the outcome was right for 42 of 43 molecules that react on heating, and 18 of 27 that leave whole, which misses. Another 5 of its slowest cases hadn't ended. No rate was checked for a precursor of Mo, Ru or Hf, on a native oxide, or for any precursor on a layer.", "definitions": "Energies are electronic ones, in eV, with no zero-point term. A binding energy, a top and a reaction energy count from the surface and the molecule apart, and are negative where they lie lower. A reaction's top is its highest saddle, or what stands in for one, and its products may lie higher still. Its barrier is that top above the whole molecule's bound state, as it's given. No barrier was searched between that state and the gas or a path's start, so the desorption barrier is taken as the binding's size. A reaction's values are those of the site where its path was followed, and its product may lie lower at another. A table of the fastest reaction's rates takes each method's own fastest at each temperature. But on a layer each reaction's way in from the gas was followed too, and gives the top where it's the harder step. A layer's loss counts from the intact layer, with any co-reactant apart. It's that of one of the better-held molecules, so a weaker one may go sooner, and the last ones later. A method that has no value for it is given r²SCAN+rVV10's in the fates. Those and the uptakes are a freshly dosed layer's, before any co-reactant. A star marks what is bound to the surface, and ·H a molecule or ligand that has taken up a hydrogen.", "rates": {"about": "Rates are by transition-state theory, from each named method's energies on r²SCAN+rVV10's structures, with a value for each temperature. The spread is the range of the methods' logarithms. rev-vdW-DF2 and optB88-vdW are close kin, so their agreement shows little. Gases are ideal, with their translation, rigid rotation, symmetry number and spin. Calculated vibrations are r²SCAN+rVV10's harmonic ones, of the whole molecule and of the surface's light atoms that it engages. A small imaginary one counts as real, and any under 50 cm⁻¹ is raised to that. Estimated vibrations come from a rule of ours, which turns a gas's rigid motions into soft vibrations and is fitted to calculated ones, so their prefactors are only typical ones. On 919 calculated states, most of them outside that fit, it misses the free energy's thermal part by 12% on average (about 13-fold in a rate at 280 °C), and by far more with bulky ligands, so it's shifted to match a like calculated state where there is one. For a bulky precursor that is bonded or reacting on an insulator's layer, that shift instead comes from fits of ours to how tightly its structure is held, made on about 4,000 calculated states. With each face left out in turn, they miss those states' thermal part by 5% on average (about threefold in a rate at 250 °C). They're less sure in the most crowded states, and at a top that is no saddle. On a conductor's layer the same fits are used, and are less sure, since they were made on insulators. They're corrected there by half of their mean miss on the clean face, for that precursor or else for others. Every site is taken to cover 0.2 nm², to match the calculated one, to ignore its neighbours and to trap each molecule that strikes it while it's empty. Desorption follows from that by detailed balance. “At once” marks a constant over kT/h, about 10¹³ s⁻¹, where this theory fails and no spread is given. A reaction's rate is how fast an unreacted site is converted for good, if that were its only reaction. A product can fall back until its by-product leaves, or until a further step uses it up, which is assumed to take a second. Only the time that a site spends unreacted is counted, so a rate can exceed that step's. A layer's group that leaves as a molecule counts as lost only once it's in the gas. An H atom that splits off an arriving molecule on a metal is assumed not to return. The rate includes the wait for a molecule, so it can't exceed the collisions, and methods that all reach that limit may still differ on the barrier. Tunnelling, other conformers and a weakly bound molecule's free gliding are left out, so the spread isn't the whole error. These are single steps on an ideal face, and not rates of growth.", "celsius": [150, 250, 350], "pressures_Pa": {"precursor": 10, "inhibitor": 100, "co-reactant": 100}}, "surfaces": {"Ru(0001)": {"is": "bare Ru(0001)", "work_function_eV": {"r²SCAN+rVV10": 5.15}}, "HfO₂": {"is": "amorphous HfO₂ with 6.7 OH per nm²", "note": "This is one patch of 1.2 nm² of one glass, whose sites differ from each other and from other patches'.", "slab's_band_edges_from_the_vacuum_eV": {"r²SCAN+rVV10": {"highest_filled": -5.69, "lowest_empty": -1.4}, "HSE06-D3(BJ)": {"highest_filled": -6.39, "lowest_empty": -1.07}}}}, "precursor_on_the_clean_surfaces": {"Ru(0001)": {"cell": "1.01 nm², 64 atoms before the gas, 3×3 k-points and 540 eV", "whole_molecule": {"held_by": "4 bonds between its Hf and the face's Ru and 3 bonds between its O and the face's Ru", "shortest_distances_Å": {"its Hf to the face's Ru": 2.62, "its O to the face's Ru": 2.1}, "its_most_stretched_bond": "Hf–O, by 12%", "bader_charge_of_the_bound_molecule_e": -0.2, "binding_energy_eV": {"r²SCAN+rVV10": -3.01, "rev-vdW-DF2": -2.38, "optB88-vdW": -2.47, "spread": "0.63 eV (21%)"}, "vibrations": "calculated", "desorption": {"log10_prefactor_per_second_at_250_C": 22.9, "log10_rate_constant_per_second": {"r²SCAN+rVV10": [-12.2, -5.5, -1.0], "rev-vdW-DF2": [-4.7, 0.6, 4.2], "optB88-vdW": [-5.7, -0.2, 3.5], "spread": [7.5, 6.1, 5.2]}}}, "fastest_reaction_by_r²SCAN+rVV10_at_250_C": {"equation": "HfCp(OMe)₃ → C₈H₁₃HfO₃* + H*, by C–H scission", "doubts": ["Some of these results are doubtful; see the notes after them."], "sort": "scission of one of its C–H bonds", "lengths_at_its_top_Å": {"C–H, parting": 1.5}, "bader_charge_of_the_gas's_atoms_at_its_end_e": -0.89, "reaction_energy_eV": {"r²SCAN+rVV10": -3.15, "rev-vdW-DF2": -2.43, "optB88-vdW": -2.36, "spread": "0.79 eV (25%)"}, "vibrations": "calculated", "log10_prefactor_per_second_at_250_C": 13.0, "notes_on_the_results": {"doubts": ["By r²SCAN+rVV10 at 250 °C its H could return within a second, so its rate holds only if that H is carried off.", "On its path the molecule comes near its periodic image, so the values include that contact."]}}, "other_reactions": [{"equation": "HfCp(OMe)₃ → Hf(C₅H₅)(OMe)₂* + OMe*", "doubts": ["Some of these results are doubtful; see the notes after them."], "r²SCAN+rVV10": {"reaction_energy_eV": -2.85}, "notes_on_the_results": {"doubts": ["At 250 °C its product mostly falls back.", "Its reaction energy is that of a lower form of the product, to which no way was calculated."]}}]}, "HfO₂": {"cell": "1.19 nm², 105 atoms before the gas, 1×1 k-points and 540 eV", "whole_molecule": {"held_by": "2 bonds between its O and the face's Hf, 2 bonds between its Hf and the face's O and 2 hydrogen bonds between its O and the face's H", "shortest_distances_Å": {"its O to the face's Hf": 2.15, "its Hf to the face's O": 2.15, "its O to the face's H": 1.72}, "its_most_stretched_bond": "Hf–O, by 13%", "bader_charge_of_the_bound_molecule_e": 0.02, "binding_energy_eV": {"r²SCAN+rVV10": -2.9, "rev-vdW-DF2": -2.28, "optB88-vdW": -2.66, "HSE06-D3(BJ)": -2.79, "ωB97M-V": -3.03, "spread": "0.75 eV (26%)"}, "vibrations": "calculated", "desorption": {"log10_prefactor_per_second_at_250_C": 24.8, "log10_rate_constant_per_second": {"r²SCAN+rVV10": [-8.3, -2.0, 2.3], "rev-vdW-DF2": [-0.9, 4.0, 7.3], "optB88-vdW": [-5.4, 0.3, 4.3], "HSE06-D3(BJ)": [-6.9, -0.8, 3.3], "ωB97M-V": [-9.8, -3.2, 1.3], "spread": [8.9, 7.2, 6.0]}}}, "fastest_reaction_by_r²SCAN+rVV10_at_250_C": {"equation": "O–H* + HfCp(OMe)₃ → O–Hf(C₅H₅)(OMe)₂* + MeOH", "sort": "exchange of its OMe with the face's O–H", "lengths_at_its_top_Å": {"O–H, parting": 1.33, "H–O, forming": 1.14, "Hf–O, forming": 2.13}, "reaction_energy_with_the_by_product_in_the_gas_eV": {"r²SCAN+rVV10": -1.42, "rev-vdW-DF2": -1.11, "optB88-vdW": -1.35, "HSE06-D3(BJ)": -1.52, "ωB97M-V": -1.5, "spread": "0.41 eV (29%)"}, "the_same_with_the_product_settled_to_a_lower_form_which_the_rates_do_not_use_eV": {"r²SCAN+rVV10": -1.6, "rev-vdW-DF2": -1.27, "optB88-vdW": -1.51, "HSE06-D3(BJ)": -1.71, "ωB97M-V": -1.67, "spread": "0.44 eV (27%)"}, "vibrations": "calculated", "log10_prefactor_per_second_at_250_C": 13.7, "notes_on_the_results": {"doubts": ["A neighbouring proton served, and at the path's end its group hasn't got the reacting group's own in return."]}}, "other_reactions": [{"equation": "O–H* + HfCp(OMe)₃ → O–Hf(OMe)₃* + CpH", "r²SCAN+rVV10": {"reaction_energy_with_the_by_product_in_the_gas_eV": -1.61, "the_same_with_the_product_settled_to_a_lower_form_which_the_rates_do_not_use_eV": -1.75}}, {"equation": "HfCp(OMe)₃ → Hf(C₅H₅)(OMe)₂* + OMe*", "r²SCAN+rVV10": {"reaction_energy_eV": -2.4}, "notes_on_the_results": {"doubts": ["At 250 °C its product mostly falls back.", "A path with a saddle 0.42 eV lower was passed over, for its poorer product or its other stages."]}}]}}, "inhibitor_on_the_clean_surfaces": {"Ru(0001)": {"cell": "1.01 nm², 64 atoms before the gas, 3×3 k-points and 510 eV", "whole_molecule": {"held_by": "2 bonds between its N and the face's Ru", "shortest_distances_Å": {"its N to the face's Ru": 2.3}, "its_most_stretched_bond": "Si–N, by 4%", "bader_charge_of_the_bound_molecule_e": 0.05, "binding_energy_eV": {"r²SCAN+rVV10": -2.08, "rev-vdW-DF2": -1.63, "optB88-vdW": -1.66, "spread": "0.45 eV (22%)"}, "vibrations": "calculated", "desorption": {"log10_prefactor_per_second_at_250_C": 20.5, "log10_rate_constant_per_second": {"r²SCAN+rVV10": [-3.6, 1.0, 4.1], "rev-vdW-DF2": [1.7, 5.3, 7.8], "optB88-vdW": [1.4, 5.0, 7.5], "spread": [5.3, 4.3, 3.7]}}}, "fastest_reaction_by_r²SCAN+rVV10_at_250_C": {"equation": "SiMe₂(NMe₂)₂ → C₆H₁₇N₂Si* + H*, by C–H scission", "doubts": ["Some of these results are doubtful; see the notes after them."], "sort": "scission of one of its C–H bonds", "lengths_at_its_top_Å": {"C–H, parting": 1.42}, "bader_charge_of_the_gas's_atoms_at_its_end_e": -0.55, "reaction_energy_eV": {"r²SCAN+rVV10": -2.75, "rev-vdW-DF2": -2.23, "optB88-vdW": -2.15, "spread": "0.60 eV (22%)"}, "vibrations": "calculated", "log10_prefactor_per_second_at_250_C": 12.3, "notes_on_the_results": {"doubts": ["Its reaction energy is that of a lower form of the product, to which no way was calculated."]}}, "other_reactions": [{"equation": "SiMe₂(NMe₂)₂ → SiMe₂(NMe₂)* + NMe₂*", "r²SCAN+rVV10": {"reaction_energy_eV": -2.41}, "notes_on_the_results": {"doubts": ["At 250 °C its product mostly falls back."]}}]}, "HfO₂": {"cell": "1.19 nm², 105 atoms before the gas, 1×1 k-points and 540 eV", "whole_molecule": {"held_by": "1 bond between its N and the face's Hf", "shortest_distances_Å": {"its N to the face's Hf": 2.64}, "its_most_stretched_bond": "Si–N, by 5%", "bader_charge_of_the_bound_molecule_e": 0.03, "binding_energy_eV": {"r²SCAN+rVV10": -1.23, "rev-vdW-DF2": -0.95, "optB88-vdW": -1.27, "HSE06-D3(BJ)": -1.35, "ωB97M-V": -1.39, "spread": "0.44 eV (36%)"}, "vibrations": "calculated", "desorption": {"log10_prefactor_per_second_at_250_C": 19.9, "log10_rate_constant_per_second": {"r²SCAN+rVV10": [6.8, 9.3, 11.0], "rev-vdW-DF2": [10.1, 12.0, "at once"], "optB88-vdW": [6.4, 9.0, 10.7], "HSE06-D3(BJ)": [5.3, 8.1, 10.0], "ωB97M-V": [5.0, 7.8, 9.7], "spread": [5.1, 4.2, null]}}}, "fastest_reaction_by_r²SCAN+rVV10_at_250_C": {"equation": "O–H* + SiMe₂(NMe₂)₂ → O–SiMe₂(NMe₂)* + HNMe₂", "sort": "exchange of its NMe₂ with the face's O–H", "lengths_at_its_top_Å": {"O–H, parting": 1.02, "H–N, forming": 1.61, "Si–O, forming": 2.42}, "reaction_energy_with_the_by_product_in_the_gas_eV": {"r²SCAN+rVV10": -1.39, "rev-vdW-DF2": -1.27, "optB88-vdW": -1.4, "HSE06-D3(BJ)": -1.47, "ωB97M-V": -1.35, "spread": "0.20 eV (14%)"}, "desorption_barrier_of_the_by_product_eV": {"r²SCAN+rVV10": 0.76, "rev-vdW-DF2": 0.74, "optB88-vdW": 0.87, "HSE06-D3(BJ)": 0.85, "ωB97M-V": 0.75, "spread": "0.13 eV (17%)"}, "vibrations": "calculated", "log10_prefactor_per_second_at_250_C": 11.0}, "other_reactions": [{"equation": "SiMe₂(NMe₂)₂ → SiMe₂(NMe₂)* + NMe₂*", "doubts": ["Some of these results are doubtful; see the notes after them."], "r²SCAN+rVV10": {"reaction_energy_eV": -0.83}, "notes_on_the_results": {"doubts": ["At 250 °C its product mostly falls back.", "Its reaction energy is that of a lower form of the product, to which no way was calculated."]}}]}}, "inhibitor_layers": {"Ru(0001)": {"form": "a layer of SiC₆H₁₇N₂ from SiMe₂(NMe₂)₂, held by C–Ru and N–Ru bonds (SiMe₂(NMe₂)₂ → SiC₆H₁₇N₂* + ½ H₂)", "molecules_in_the_cell": 3, "molecules_per_nm2": 1.9, "height_Å": 5.5, "bonds_to_the_face": {"C–Ru": {"for_each_molecule": 1.7, "mean_Å": 2.22}, "N–Ru": {"for_each_molecule": 1.3, "mean_Å": 2.29}}, "share_of_the_face_hidden_from_above": 0.93, "widest_opening_from_above_Å": 1.3, "widest_opening_with_one_missing_Å": 5.4, "energy_of_adding_the_first_eV": {"r²SCAN+rVV10": -2.2, "rev-vdW-DF2": -1.79, "optB88-vdW": -1.77, "spread": "0.43 eV (20%)"}, "loss_by_heat": {"equation": "C₆H₁₇N₂Si* → CH₂* + C₅H₁₅N₂Si*", "doubts": ["Only the scission of one of each molecule's Si–C bonds was searched. Its other bonds may part far sooner.", "Some of these results are doubtful; see the notes after them."], "reaction_energy_eV": {"r²SCAN+rVV10": -0.59, "rev-vdW-DF2": -0.53, "optB88-vdW": -0.32, "spread": "0.27 eV (46%)"}, "vibrations": "calculated and estimated", "log10_rate_of_crossing_its_top_per_molecule_per_second": {"r²SCAN+rVV10": [10.8, 11.1, 11.4], "rev-vdW-DF2": [10.8, 11.2, 11.4], "optB88-vdW": [8.9, 9.6, 10.1], "spread": [1.9, 1.6, 1.3]}, "notes_on_the_results": {"doubts": ["By r²SCAN+rVV10 at 250 °C its product mostly falls back, so its rate of crossing is an upper limit on its decomposing by this path.", "In C₆H₁₇N₂Si* → CH₂* + C₅H₁₅N₂Si* nothing was followed to the gas. Its products were reached by no joined path, and may still lie far above their lowest places. So the molecule may decompose nearly as fast as it crosses that top.", "Its reaction energy is that of a lower form of the product, to which no way was calculated."]}}, "loss_by_H₂O": {"equation": "C₆H₁₇N₂Si* + H₂O → SiMe₂(NMe₂)₂ + OH*", "doubts": ["Some of these results are doubtful; see the notes after them."], "reaction_energy_with_the_by_product_in_the_gas_eV": {"r²SCAN+rVV10": 0.78, "rev-vdW-DF2": 0.56, "optB88-vdW": 0.63, "spread": "0.22 eV (28%)"}, "vibrations": "calculated", "log10_rate_per_molecule_per_second": {"r²SCAN+rVV10": [-1.4, -0.7, -0.3], "rev-vdW-DF2": [-3.0, -2.0, -1.3], "optB88-vdW": [-2.7, -1.8, -1.1], "spread": [1.6, 1.3, 1.0]}, "notes_on_the_results": {"doubts": ["The layer is crowded, in that its weakest molecule gains 1.4 eV less than a lone one in r²SCAN+rVV10. Any one molecule's loss can relieve that, so a fast loss may only thin the layer."]}}}, "HfO₂": {"form": "a layer of SiC₄H₁₂N from SiMe₂(NMe₂)₂, held by Si–O bonds, in place of some of the face's H (SiMe₂(NMe₂)₂ + H* → SiC₄H₁₂N* + C₂H₇N)", "molecules_in_the_cell": 2, "molecules_per_nm2": 1.7, "height_Å": 3.8, "bonds_to_the_face": {"Si–O": {"for_each_molecule": 1.0, "mean_Å": 1.63}}, "hydrogen_bonds": {"the face's O–H to its N": {"for_each_molecule": 1.0, "mean_Å": 1.73}}, "share_of_the_face_hidden_from_above": 0.65, "widest_opening_from_above_Å": 3.9, "widest_opening_with_one_missing_Å": 8.4, "face's_protons_left_in_the_cell": {"O–H": 6}, "energy_of_adding_the_first_eV": {"r²SCAN+rVV10": -1.39, "rev-vdW-DF2": -1.26, "optB88-vdW": -1.4, "HSE06-D3(BJ)": -1.47, "ωB97M-V": -1.35, "spread": "0.21 eV (15%)"}, "loss_by_heat": {"equation": "C₄H₁₂NOSi* + H* → C₄H₁₃NOSi", "note": "In r²SCAN+rVV10 its top is crossed far faster than this, and the rate is set by the escape of what leaves.", "reaction_energy_with_the_by_product_adsorbed_eV": {"r²SCAN+rVV10": 0.96, "rev-vdW-DF2": 1.02, "optB88-vdW": 0.99, "HSE06-D3(BJ)": 0.99, "ωB97M-V": 0.86, "spread": "0.16 eV (17%)"}, "reaction_energy_with_the_by_product_in_the_gas_eV": {"r²SCAN+rVV10": 2.64, "rev-vdW-DF2": 2.44, "optB88-vdW": 2.71, "HSE06-D3(BJ)": 2.67, "ωB97M-V": 2.68, "spread": "0.27 eV (10%)"}, "vibrations": "calculated", "log10_rate_per_molecule_per_second": {"r²SCAN+rVV10": [-11.4, -5.6, -1.7], "rev-vdW-DF2": [-9.0, -3.6, 0.0], "optB88-vdW": [-12.2, -6.2, -2.2], "HSE06-D3(BJ)": [-11.7, -5.9, -1.9], "ωB97M-V": [-11.9, -6.0, -2.0], "spread": [3.2, 2.6, 2.2]}}, "loss_by_H₂O": {"equation": "C₄H₁₂NOSi* + H₂O → C₄H₁₃NOSi + OH*", "note": "In r²SCAN+rVV10 its top is crossed far faster than this, and the rate is set by the escape of what leaves.", "reaction_energy_with_the_by_product_adsorbed_eV": {"r²SCAN+rVV10": -0.1, "rev-vdW-DF2": -0.01, "optB88-vdW": -0.12, "HSE06-D3(BJ)": -0.01, "ωB97M-V": -0.11, "spread": "0.11 eV (110%)"}, "reaction_energy_with_the_by_product_in_the_gas_eV": {"r²SCAN+rVV10": 0.99, "rev-vdW-DF2": 0.94, "optB88-vdW": 1.13, "HSE06-D3(BJ)": 1.14, "ωB97M-V": 1.01, "spread": "0.20 eV (20%)"}, "vibrations": "calculated", "log10_rate_per_molecule_per_second": {"r²SCAN+rVV10": [-3.0, -0.9, 0.6], "rev-vdW-DF2": [-2.5, -0.4, 0.9], "optB88-vdW": [-4.8, -2.3, -0.6], "HSE06-D3(BJ)": [-4.9, -2.4, -0.7], "ωB97M-V": [-3.3, -1.1, 0.4], "spread": [2.4, 2.0, 1.6]}}}}, "precursor_on_a_full_layer": {"Ru(0001)": {"note": "These take the layer as given, though r²SCAN+rVV10 doesn't show it to stay at 150 or 250 or 350 °C.", "cell": "1.57 nm², with 178 atoms in the slab and its layer, 2×2 k-points and a cutoff of 540 eV", "whole_molecule": {"held_by": "no bond or hydrogen bond, going by distances", "shortest_distances_Å": {"its O to an inhibitor's H": 2.47}, "height_of_its_Hf_above_the_undisturbed_layer's_highest_heavy_atom_Å": 1.2, "bader_charge_of_the_bound_molecule_e": -0.02, "binding_energy_eV": {"r²SCAN+rVV10": -0.78, "rev-vdW-DF2": -0.61, "optB88-vdW": -0.91, "spread": "0.30 eV (38%)"}, "vibrations": "estimated", "desorption": {"log10_prefactor_per_second_at_250_C": 18.3, "log10_rate_constant_per_second": {"r²SCAN+rVV10": [10.4, 11.9, 13.0], "rev-vdW-DF2": [12.4, "at once", "at once"], "optB88-vdW": [8.9, 10.7, 11.9], "spread": [3.5, null, null]}}}, "fastest_reaction_by_r²SCAN+rVV10_at_250_C": {"equation": "HfCp(OMe)₃ → C₈H₁₃HfO₃* + H*, by C–H scission", "doubts": ["Some of these results are doubtful; see the notes after them."], "sort": "scission of one of its C–H bonds", "lengths_at_its_top_Å": {"C–H, parting": 1.53}, "reaction_energy_eV": {"r²SCAN+rVV10": -0.3, "rev-vdW-DF2": 0.03, "optB88-vdW": -0.25, "spread": "0.33 eV (110%)"}, "vibrations": "estimated", "log10_prefactor_per_second_at_250_C": 8.2, "notes_on_the_results": {"doubts": ["By r²SCAN+rVV10 at 250 °C its H could return within a second, so its rate holds only if that H is carried off.", "Its saddle wasn't followed down to the reactants and the products."]}}, "other_reactions": [{"equation": "HfCp(OMe)₃ → Hf(C₅H₅)(OMe)₂* + OMe*", "doubts": ["Some of these results are doubtful; see the notes after them."], "r²SCAN+rVV10": {"reaction_energy_eV": 1.0}, "notes_on_the_results": {"doubts": ["At 250 °C its product mostly falls back.", "The search moved inhibitors by up to 1.9 Å across the face, and the energies include that. No barrier to those moves was calculated, so the layer may block more than this shows."]}}]}}, "precursor_on_a_layer_with_one_molecule_missing": {"Ru(0001)": {"note": "These take the layer as given, though r²SCAN+rVV10 doesn't show it to stay at 150 or 250 or 350 °C.", "cell": "1.57 nm², with 152 atoms in the slab and its layer, 2×2 k-points and a cutoff of 540 eV", "not_searched": ["No further reaction was searched, since in the learned potential the precursor reacts freely with the face itself."], "whole_molecule": {"held_by": "bonding of its C to the face's Ru", "shortest_distances_Å": {"its C to the face's Ru": 2.17}, "height_of_its_Hf_above_the_undisturbed_layer's_highest_heavy_atom_Å": -0.5, "bader_charge_of_the_bound_molecule_e": -0.52, "binding_energy_eV": {"r²SCAN+rVV10": -1.68, "rev-vdW-DF2": -1.34, "optB88-vdW": -1.33, "spread": "0.35 eV (21%)"}, "vibrations": "estimated", "desorption": {"log10_prefactor_per_second_at_250_C": 22.4, "log10_rate_constant_per_second": {"r²SCAN+rVV10": [3.3, 7.0, 9.4], "rev-vdW-DF2": [7.2, 10.1, 12.1], "optB88-vdW": [7.3, 10.3, 12.2], "spread": [4.0, 3.3, 2.8]}}}, "fastest_reaction_by_r²SCAN+rVV10_at_250_C": {"equation": "HfCp(OMe)₃ → C₈H₁₃HfO₃* + H*, by C–H scission", "doubts": ["Some of these results are doubtful; see the notes after them."], "sort": "scission of one of its C–H bonds", "lengths_at_its_top_Å": {"C–H, parting": 1.46}, "reaction_energy_eV": {"r²SCAN+rVV10": -1.82, "rev-vdW-DF2": -1.17, "optB88-vdW": -1.22, "spread": "0.65 eV (36%)"}, "vibrations": "estimated", "log10_prefactor_per_second_at_250_C": 12.6, "notes_on_the_results": {"doubts": ["By r²SCAN+rVV10 at 250 °C its H could return within a second, so its rate holds only if that H is carried off."]}}}, "HfO₂": {"cell": "1.19 nm², with 122 atoms in the slab and its layer, 1×1 k-points and a cutoff of 540 eV", "not_searched": ["The clean face's reaction HfCp(OMe)₃ → Hf(C₅H₅)(OMe)₂* + OMe* wasn't searched here."], "whole_molecule": {"held_by": "bonding of its Hf to the face's O, bonding of its O to the face's Hf and hydrogen bonding of its O to the face's H", "shortest_distances_Å": {"its O to the face's Hf": 2.28, "its Hf to the face's O": 2.21}, "height_of_its_Hf_above_the_undisturbed_layer's_highest_heavy_atom_Å": -2.6, "bader_charge_of_the_bound_molecule_e": 0.0, "binding_energy_eV": {"r²SCAN+rVV10": -2.04, "rev-vdW-DF2": -1.54, "optB88-vdW": -1.99, "HSE06-D3(BJ)": -2.01, "ωB97M-V": -2.23, "spread": "0.69 eV (34%)"}, "vibrations": "estimated", "desorption": {"log10_prefactor_per_second_at_250_C": 23.0, "log10_rate_constant_per_second": {"r²SCAN+rVV10": [0.0, 4.4, 7.4], "rev-vdW-DF2": [6.0, 9.2, 11.4], "optB88-vdW": [0.7, 4.9, 7.8], "HSE06-D3(BJ)": [0.4, 4.7, 7.6], "ωB97M-V": [-2.2, 2.7, 5.9], "spread": [8.2, 6.5, 5.5]}}}, "fastest_reaction_by_r²SCAN+rVV10_at_250_C": {"equation": "O–H* + HfCp(OMe)₃ → O–Hf(C₅H₅)(OMe)₂* + MeOH", "sort": "exchange of its OMe with the face's O–H", "lengths_at_its_top_Å": {"O–H, parting": 1.16, "H–O, forming": 1.24, "Hf–O, forming": 2.07}, "reaction_energy_with_the_by_product_in_the_gas_eV": {"r²SCAN+rVV10": -1.5, "rev-vdW-DF2": -1.12, "optB88-vdW": -1.46, "HSE06-D3(BJ)": -1.64, "ωB97M-V": -1.73, "spread": "0.61 eV (41%)"}, "vibrations": "estimated", "log10_prefactor_per_second_at_250_C": 12.6}, "other_reactions": [{"equation": "O–H* + HfCp(OMe)₃ → O–Hf(OMe)₃* + CpH", "doubts": ["Its way in between the inhibitors wasn't followed all the way from the gas, and may have a higher point.", "Some of these results are doubtful; see the notes after them."], "r²SCAN+rVV10": {"reaction_energy_with_the_by_product_in_the_gas_eV": -0.67}, "notes_on_the_results": {"doubts": ["Other bonds changed too, or an inhibitor was pushed up, and the energies include that."]}}, {"equation": "O–[C₄H₁₂NSi]* + HfCp(OMe)₃ → O–Hf(C₅H₅)(OMe)₂* + [C₄H₁₂NSi]OMe, where the inhibitor's group is in square brackets", "doubts": ["Some of these results are doubtful; see the notes after them."], "r²SCAN+rVV10": {"reaction_energy_with_the_by_product_in_the_gas_eV": 0.6}, "notes_on_the_results": {"doubts": ["Other bonds changed too, or an inhibitor was pushed up, and the energies include that."]}}]}}, "comparison": {"about": "These are calculated steps on ideal slabs, and no forecast of whether or where a film grows, even where the methods agree. A rule that we built on such steps called 22 of 50 published cases of selective deposition rightly (44%), where always saying “no selectivity” gets 25. What follows comes from the same states as the rates above. The precursor's uptake is how often an empty site gains it for at least a second. Where the bound molecule stays that long, every collision is assumed to count, less any that a calculated saddle before that state turns back. Otherwise it's the collisions times the chance of its likeliest reaction that leaves its central atom there. It has a range where a product can fall back or carry that atom off, or where the whole molecule, if it ignored its neighbours, would fill most sites but leaves within a second, as the further step that uses that state up takes a second or no time. Where r²SCAN+rVV10 has a by-product leave within that second, its calculated exit is the further step, and gives no range. By our own criterion the inhibitor stays where a lone molecule takes the layer's form within 100 s at 100 Pa, and then can't return to the gas within a second. A form that loses an H to a metal, or an acidic one to a bare metallic nitride's N or a metal's adsorbed O (whose hop to the metal is assumed), stays instead unless it's over 0.2 eV uphill in free energy, with that H adsorbed or gone as H₂ at 0.1 Pa, and always where we lack the H's energy. The layer is then taken to be complete, unless heat removes one of its molecules, or takes one over the top of a scission on a metal (other than a β hydrogen's), within a second, which may only thin it, and the precursor then has no rate. Nor has it where a form that wouldn't last crosses such a top, or loses one of two fragments other than H, sooner than it returns to the gas. Otherwise, where no form stays the surface is taken to be clean, though a few molecules may still break there, and where only another form does, whose layer wasn't calculated, the precursor has no rate. A layer is full by our own cut-off on what a further molecule gains, and a missing molecule's site is as it was before the inhibitor came. Further bonds, cross-links and reactions of a molecule's leftover ligands are left out, and only a few sorts of loss were searched. A form that has given off a by-product is assumed not to return, though on a hydroxylated oxide it might, by taking a neighbouring OH's proton.", "the_inhibitor's_fate": {"Ru(0001)": {"note": "These leave out a possible way of decomposing, which wasn't searched.", "r²SCAN+rVV10": ["thins or decomposes", "thins or decomposes", "thins or decomposes"], "rev-vdW-DF2": ["thins or decomposes", "thins or decomposes", "thins or decomposes"], "optB88-vdW": ["thins or decomposes", "thins or decomposes", "thins or decomposes"]}, "HfO₂": {"r²SCAN+rVV10": ["stays", "stays", "stays"], "rev-vdW-DF2": ["stays", "stays", "stays"], "optB88-vdW": ["stays", "stays", "stays"], "HSE06-D3(BJ)": ["stays", "stays", "stays"], "ωB97M-V": ["stays", "stays", "stays"]}}, "log10_of_the_precursor's_uptake_on_Ru(0001)_over_that_on_HfO₂": {"without the inhibitor": {"r²SCAN+rVV10": [0.0, 0.0, 0.0], "rev-vdW-DF2": [0.0, 0.0, 0.1], "optB88-vdW": [0.0, 0.0, 0.0], "spread": [0.0, 0.0, 0.1]}}, "at_250_C": {"the inhibitor": "By r²SCAN+rVV10, on Ru(0001) the inhibitor thins or decomposes, and on HfO₂ it stays. On Ru(0001) heat breaks up a better-held molecule of the layer in very roughly 10^-11 s (C₆H₁₇N₂Si* → CH₂* + C₅H₁₅N₂Si*, -0.6 eV), though its fragments may rejoin. What that leaves can differ from the calculated gap. On Ru(0001) H₂O removes a better-held molecule of the layer in about 10^1 s (C₆H₁₇N₂Si* + H₂O → SiMe₂(NMe₂)₂ + OH*, +0.8 eV), which may only thin it, as it's crowded. What that leaves can differ from the calculated gap. On HfO₂ H₂O removes a better-held molecule of the layer in about 10^1 s (C₄H₁₂NOSi* + H₂O → C₄H₁₃NOSi + OH*, +1.0 eV). What that leaves can differ from the calculated gap. On HfO₂ one more molecule would still lower the free energy, by about 0.7 eV, so a real layer may be denser, and may block better. On HfO₂ each of its molecules keeps a reactive group on its Si, whose further reactions are left out. The film's own surface is like HfO₂, so in this model further doses of the inhibitor would fare on the film as they do there.", "without the inhibitor": "By r²SCAN+rVV10, on Ru(0001) the precursor binds by 3.0 eV and stays, and is assumed to be taken up at every collision, which is an upper limit, as any barrier on its way in is left out. On HfO₂ the precursor binds by 2.9 eV and stays, and is assumed to be taken up at every collision, which is an upper limit, as any barrier on its way in is left out. Its calculated uptake is within tenfold on the two by all 3 methods. It's over 1 s⁻¹ on both by all 3 methods."}}, "run_times": {"about": "Measured hours of all the calculations that this pair draws on, most of which other records share. A card is a GPU.", "programs": ["dft", "dft", "PET-MAD-S 1.6.0", "dft-python", "simple-dftd3 1.7"], "r²SCAN+rVV10": {"core_hours": 2218.8}, "rev-vdW-DF2": {"core_hours": 230.12}, "optB88-vdW": {"core_hours": 240.41}, "HSE06-D3(BJ)": {"core_hours": 142.66, "card_hours": 0.23}, "ωB97M-V": {"core_hours": 529.79, "card_hours": 0.41}, "searches, and other runs": {"core_hours": 953.45, "card_hours": 0.38}}}